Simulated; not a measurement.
{"formula": "Fe", "space_group": "Im-3m", "property": "relaxed structure and ground state", "method": {"name": "BLYP", "program": "dft", "in_general": "The crystal is relaxed with density functional theory in a plane-wave PAW code, using BLYP, a GGA functional, with spin. DFT starts from a learned potential's guess (PET-MAD or PET-OMat) where that lies near the starting structure, and from the starting structure too where the guess goes far. A few collinear magnetic orders are tried wherever a moment survives, and the relaxation keeps the starting symmetry unless such an order lowers it. All this is at 0 K, for perfectly ordered crystals, without zero-point energy, spin–orbit coupling, a Hubbard U or long-range dispersion forces."}, "structure": {"cell": {"a": 2.873}, "sites": [["Fe", "2a", 0, 0, 0]], "relaxed_in": "BLYP", "starting_structure": "a measured one from the Crystallography Open Database", "before_relaxation": {"space_group": "Im-3m", "cell": {"a": 2.865}, "sites": [["Fe", "2a", 0, 0, 0]]}}, "values": {"volume_Å3_per_atom": 11.86, "density_g_per_cm3": 7.82, "formation_energy_eV_per_atom": 0.0, "band_gap_eV": 0.0, "magnetic_order": "ferromagnetic", "net_spin_moment_μB_per_formula_unit": 2.22, "largest_atomic_spin_moment_μB": 2.26}, "measured": ["Measured at 298 K: a = 2.865 Å (Zhang and Guyot, Physics and Chemistry of Minerals, 1999; COD 9006587). The relaxed volume is 0.8% larger."], "notes_on_the_results": {"notes": ["Relaxed Fe: space group Im-3m, 1 atom in the primitive cell, 11.86 Å³ per atom, 7.82 g/cm³", "Neighbours: Fe has 14 Fe (8 at 2.49 and 6 at 2.87 Å).", "Formation energy: 0.000 eV per atom, from ferromagnetic bcc Fe (space group Im-3m).", "Magnetism: ferromagnetic, with a net moment of 2.22 μB per formula unit (μ₀M = 2.179 T). The moments within atomic spheres, whose radii are about 0.4 of each atom's shortest bond and so grow with it, are Fe 2.26 μB.", "This is the lowest state found from nine collinear starts. On the structure relaxed from parallel spins, rougher runs with fewer k-points give the states these energies in meV per Fe, by the share of Fe–Fe pairs that are opposed: parallel, 0; 1/4 at 2.49 Å and 1/3 at 2.88 Å, +80; half at 2.49 Å and 1/3 at 2.88 Å, +172; half at 2.49 Å and all at 2.88 Å, +185; all at 2.49 Å and none at 2.88 Å (1.6 μB on Fe), +445. With each relaxed and with the full k-points, the best other state lies 65 meV per Fe higher. The best other state turns over less often than the simplest orders do, as with two layers up and two down, or unevenly, as with one spin in four. The lowest of those simplest orders lies at +217 meV per Fe in the rougher runs. The list leaves out further states, from +217 up.", "Band gap (BLYP): none, so it is a metal. The density of states at the Fermi level, averaged over about 0.1 eV, is 1.06 per eV per atom. Its spin polarisation is 48%, in favour of the majority spin."]}, "run_times": {"this_calculation": ["BLYP single point, 13 runs: from 1 s (1 atom, 17×17×17 k-mesh, light settings) to 13 s (4 atoms, 2,000 k-points, spin-polarised, light settings) on 4 vCPUs, summing to 42 s.", "BLYP relaxation, 6 runs (spin-polarised): from 12 s (1 atom, 20×20×20 k-mesh, 6 steps) to 86 s (4 atoms, 810 k-points, 8 steps) on 4 vCPUs, summing to 3.8 min.", "BLYP relaxation (4 atoms, 4,536 k-points, spin-polarised, 7 steps): 51 s on 16 vCPUs (AMD EPYC).", "BLYP single point with band energies (1 atom, 16,384 k-points, bands at 514 k-points, spin-polarised): 9 s on 4 vCPUs (Intel Xeon).", "Together these used 32 vCPU-minutes."]}}